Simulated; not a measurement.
{"formula": "La2Ir3PtAl4", "space_group": "P-4m2", "property": "relaxed structure and formation energy", "method": {"name": "r²SCAN", "program": "our DFT code", "known_error": "On alloys and other crystals with few anions or none in our tests, it missed measured formation enthalpies by 0.05 eV per atom and volumes by 1.5% on average. Its competing phases and elements may have used any of our builds. Put on one zero, their energies agreed within 0.13 meV per atom in nine of ten, but about one magnetic run in fifty ended in another state."}, "notes": ["A learned potential took the relaxation's first steps, and DFT finished it. No distortion of lower symmetry was looked for, except any that an order of spins or orbitals brings, so the crystal may be unstable against one.", "The values with spin–orbit coupling rest on a further run, with no atom moved. All the others leave it out. In our tests on six compounds, our DFT code and VASP differed by 0.01 eV per atom on average in the coupling's effect on the formation energy.", "The hull is built from a list of measured and predicted phases of these elements, in the same method. Most of those were relaxed by a learned potential and then loosely by DFT, which in a few left the potential's cell as it was.", "In our tests the cohesive energies of 22 transition metals missed by 0.4 eV per atom on average, and a compound carries its elements' errors in proportion.", "The states at the Fermi level are averaged over about 0.1 eV.", "A label such as Ir1 counts that element's sites, in the structure's order.", "The formation energy is relative to double hcp La, fcc Ir, fcc Pt and fcc Al.", "Our list of phases has no other structure of this formula, so none was compared."], "structure": {"cell": {"a": 4.24, "c": 10.544}, "sites": [["La", "2g", 0, 0.5, 0.2487], ["Ir", "1a", 0, 0, 0], ["Ir", "2g", 0, 0.5, 0.6339], ["Pt", "1b", 0.5, 0.5, 0], ["Al", "1c", 0.5, 0.5, 0.5], ["Al", "1d", 0, 0, 0.5], ["Al", "2g", 0, 0.5, 0.8769]], "relaxed_in": "r²SCAN", "before_relaxation": {"source": "a calculated one from the Alexandria database", "space_group": "P-4m2", "cell": {"a": 4.267, "c": 10.537}, "sites": [["La", "2g", 0, 0.5, 0.2478], ["Ir", "1a", 0, 0, 0], ["Ir", "2g", 0, 0.5, 0.6338], ["Pt", "1b", 0.5, 0.5, 0], ["Al", "1c", 0.5, 0.5, 0.5], ["Al", "1d", 0, 0, 0.5], ["Al", "2g", 0, 0.5, 0.8756]]}}, "values": {"formation_energy_eV_per_atom": -1.008, "energy_above_hull_meV_per_atom": 33, "cohesive_energy_eV_per_atom": 5.94, "band_gap_eV": 0.0, "states_at_fermi_level_per_eV_per_atom": 0.53, "unenhanced_sommerfeld_coefficient_mJ_per_K2_per_mol_of_atoms": 1.26, "density_g_per_cm3": 10.14, "volume_Å3_per_atom": 18.96, "magnetic_order": "none", "formation_energy_with_spin_orbit_eV_per_atom": -0.995, "band_gap_with_spin_orbit_eV": 0.0, "states_at_fermi_level_with_spin_orbit_per_eV_per_atom": 0.53, "dimensions_of_bonding": 3, "is_polar": false, "nearest_neighbours_Å": {"Ir–Al": 2.49, "Pt–Al": 2.49, "La–Ir": 3.24}, "neighbours": {"La": "6 Ir (4 at 3.24 and 2 at 3.37 Å), 8 Al (4 at 3.28 and 4 at 3.39 Å) and 2 Pt at 3.37 Å", "Ir1": "4 Al at 2.49 Å, 4 Pt at 3.00 Å and 4 La at 3.37 Å [distorted cuboctahedron]", "Ir2": "5 Al (4 at 2.55 and 1 at 2.56 Å) and 4 La at 3.24 Å", "Pt": "4 Al at 2.49 Å, 4 Ir at 3.00 Å and 4 La at 3.37 Å [distorted cuboctahedron]", "Al1 and Al2": "4 Ir at 2.55 Å, 4 Al at 3.00 Å and 4 La at 3.39 Å [distorted cuboctahedron]", "Al3": "3 Ir (2 at 2.49 and 1 at 2.56 Å), 2 Pt at 2.49 Å and 4 La at 3.28 Å"}, "lowest_mixture_of_other_formulas": [{"formula": "LaIr2Al2", "space_group": "P4/nmm", "share_of_atoms": 0.5, "formation_energy_eV_per_atom": -0.966, "structure_is_from": "OQMD"}, {"formula": "LaIrPtAl2", "space_group": "P4/nmm", "share_of_atoms": 0.5, "formation_energy_eV_per_atom": -1.117, "structure_is_by_analogy": true}], "energy_above_that_mixture_meV_per_atom": 33}, "notes_on_the_results": {"notes": ["No lower state came from starting with parallel or opposed spins."]}, "run_times": {"relaxation_and_ground_state": ["The learned potential PET-MAD, first guess at the structure, which DFT may not use (10 atoms): 11 s on 4 vCPUs (Intel Xeon).", "Our DFT code, r²SCAN single point, 8 runs (10 atoms): from 8 s (216 k-points, light settings) to 25 s (196 k-points, spin-polarised, light settings) on 4 vCPUs (AMD EPYC), summing to 2.1 min.", "Our DFT code, r²SCAN single point, 4 runs (20 atoms, spin-polarised, light settings): from 13 s (98 k-points) to 25 s (108 k-points) on 16 vCPUs (AMD EPYC), summing to 73 s.", "Our DFT code, r²SCAN relaxation (10 atoms, 196 k-points, 5 steps): 22 s on 4 vCPUs (AMD EPYC).", "Our DFT code, r²SCAN single point with band energies (10 atoms, 256 k-points, bands at 126 k-points): 12 s on 16 vCPUs (AMD EPYC).", "Our DFT code, r²SCAN single point with density of states (10 atoms, 147 k-points, 1,176-point k-mesh for the density of states): 19 s on 4 vCPUs (AMD EPYC).", "Our DFT code, r²SCAN+SOC single point with density of states (10 atoms, 147 k-points, 1,176-point k-mesh for the density of states): 28 s on 16 vCPUs (AMD EPYC).", "Together these used 42 vCPU-minutes."]}}